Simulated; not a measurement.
{"material": "amorphous Al₀.₅Si₀.₅O₀.₇N₀.₇ on GaN", "family": "amorphous insulators on GaN and silicon carbide", "design": {"channel": "GaN", "host": "Al", "guest": "Si", "share": 0.5, "nitrogen": 0.5}, "what": "one periodic stack of amorphous Al₀.₅Si₀.₅O₀.₇N₀.₇ and GaN(0001), with two interfaces", "formula": "Al29Ga120H18N165O43Si29", "method": "Quenched from the melt with the learned potential PET-MAD, and partly relaxed in r²SCAN with the channel's inner planes held. The barriers use this stack's line-up, HSE06 edges for the channel, and dielectric-dependent PBE0 edges for the vibrating glass. The channel is two mirrored halves, whose backs are capped with hydrogen and face each other across a gap.", "check_against_measurements": {"summary": "Barriers for holes were compared with 18 photoemission values from three groups, mostly of simple oxides on GaN. A change of insulator within one group's values was 0.63 eV off, against 1.03 eV for predicting no change, but among the metal oxides alone it was hardly better than predicting no change. Barriers for electrons failed the same check (1.6 eV off, no better than no change), and oxynitrides, the interface's own dipole and the other properties are unchecked.", "properties": {"barrier for holes": {"bar": "missed, with an error in a change of 0.63 eV, where 0.5 was allowed and predicting no change gives 1.03", "least_change_taken_as_resolved": "0.65 eV"}}, "failed": {"barrier for electrons": "an error in a change of 1.63 eV, against a bar of 0.50 and 1.60 for predicting no change"}}, "known_limit": "Against 12 measured cases on GaN and SiC, ten of this method's conduction edges were within about 0.8 eV, as often high as low. MgO's was about 3 eV too low, and that of an oxide of Al and Ti 1.5 eV too high. So a change in the barrier for electrons between insulators was no better than predicting none.", "caveats": ["By our own rule, a cell is partly crystallised if its cations' strongest Bragg peak is over half a perfect crystal's. Glassy ones have 0.15 to 0.4 of it, and some lie between.", "The hybrid's gaps of these glasses can miss those of real films by about 2 eV either way. Silica's is 9.9 eV against a measured 8.9 (Afanas'ev and Stesmans, 2000), and MgO's barriers on GaN are 2.3 eV for holes and 0.1 for electrons, against a measured 1.2 and 2.8 (Supardan and colleagues, 2019)."], "against_photoemission": "This very pair wasn't compared. In the check's Al₂O₃ on GaN, the insulator's conduction edge over the channel's valence edge is 0.13 eV above the median of 3 series of measurements (whose values span 0.8 eV), and the barrier for holes is within 0.1 eV of the median of 2 series of measurements (whose values span 0.8 eV). In the check's Al₀.₆₄Ti₀.₃₆O₁.₆₈ on GaN, the insulator's conduction edge over the channel's valence edge is 1.55 eV above one group's measured value, and the barrier for holes is 0.66 eV above one group's measured value. In the check's SiO₂ on GaN, the barrier for holes is within 0.1 eV of the median of 2 series of measurements (whose values span 1.2 eV). In the check's Si₃N₄ on GaN, the barrier for holes is 0.53 eV above one group's measured value. Nitrogen moves the valence edge, and this design may miss by another amount.", "quench_ps": 13.8, "partly_crystallised": false, "strongest_bragg_peak_of_the_cations": 0.253, "barriers_ev": {"electrons": 2.137, "holes": 0.567}, "r2scan_gap_at_one_k_point_ev": 1.282, "largest_force_left_ev_angstrom": 0.133, "structure_from_learned_potential": {"lattice_angstrom": [[9.567, 5.524, 0.0], [-9.567, 5.524, 0.0], [0.0, 0.0, 47.245]], "sites_fractional": [["Ga", 0.0041, 0.5096, 0.5975], ["Ga", 0.1666, 0.8378, 0.594], ["Ga", 0.9931, 0.9978, 0.5893], ["Ga", 0.1616, 0.3375, 0.5947], ["Ga", 0.3336, 0.6714, 0.5961], ["Ga", 0.3334, 0.1716, 0.5948], ["Ga", 0.4968, 0.4974, 0.5923], ["Ga", 0.6633, 0.8298, 0.5903], ["Ga", 0.5012, 0.0015, 0.5927], ["Ga", 0.6828, 0.3373, 0.5962], ["Ga", 0.8343, 0.6667, 0.5934], ["Ga", 0.8351, 0.1692, 0.5946], ["N", 0.1698, 0.6726, 0.5814], ["N", 0.3326, 0.0048, 0.5804], ["N", 0.1624, 0.1698, 0.5802], ["N", 0.3305, 0.5024, 0.5806], ["N", 0.4976, 0.8312, 0.5796], ["N", 0.5071, 0.3337, 0.5821], ["N", 0.6645, 0.6618, 0.5792], ["N", 0.8275, 0.9993, 0.579], ["N", 0.6698, 0.1676, 0.5798], ["N", 0.8388, 0.5048, 0.5807], ["N", 0.9996, 0.8329, 0.5789], ["N", 0.9986, 0.3399, 0.581], ["Ga", 0.1667, 0.6668, 0.5398], ["Ga", 0.3329, 0.0006, 0.5391], ["Ga", 0.167, 0.1681, 0.5388], ["Ga", 0.3324, 0.5007, 0.5392], ["Ga", 0.4986, 0.8325, 0.5386], ["Ga", 0.5018, 0.3328, 0.5397], ["Ga", 0.6667, 0.6653, 0.5382], ["Ga", 0.8322, 0.0007, 0.5379], ["Ga", 0.6674, 0.1671, 0.539], ["Ga", 0.8344, 0.5001, 0.5395], ["Ga", 0.0002, 0.8323, 0.5381], ["Ga", 0.9998, 0.3347, 0.5397], ["N", 0.0, 0.5, 0.5254], ["N", 0.1667, 0.8333, 0.5254], ["N", 0.0, 0.0, 0.5254], ["N", 0.1667, 0.3333, 0.5254], ["N", 0.3333, 0.6667, 0.5254], ["N", 0.3333, 0.1667, 0.5254], ["N", 0.5, 0.5, 0.5254], ["N", 0.6667, 0.8333, 0.5254], ["N", 0.5, 0.0, 0.5254], ["N", 0.6667, 0.3333, 0.5254], ["N", 0.8333, 0.6667, 0.5254], ["N", 0.8333, 0.1667, 0.5254], ["Ga", 0.0, 0.5, 0.4839], ["Ga", 0.1667, 0.8333, 0.4839], ["Ga", 0.0, 0.0, 0.4839], ["Ga", 0.1667, 0.3333, 0.4839], ["Ga", 0.3333, 0.6667, 0.4839], ["Ga", 0.3333, 0.1667, 0.4839], ["Ga", 0.5, 0.5, 0.4839], ["Ga", 0.6667, 0.8333, 0.4839], ["Ga", 0.5, 0.0, 0.4839], ["Ga", 0.6667, 0.3333, 0.4839], ["Ga", 0.8333, 0.6667, 0.4839], ["Ga", 0.8333, 0.1667, 0.4839], ["N", 0.1667, 0.6667, 0.4704], ["N", 0.3333, 1.0, 0.4704], ["N", 0.1667, 0.1667, 0.4704], ["N", 0.3333, 0.5, 0.4704], ["N", 0.5, 0.8333, 0.4704], ["N", 0.5, 0.3333, 0.4704], ["N", 0.6667, 0.6667, 0.4704], ["N", 0.8333, 1.0, 0.4704], ["N", 0.6667, 0.1667, 0.4704], ["N", 0.8333, 0.5, 0.4704], ["N", 0.0, 0.8333, 0.4704], ["N", 1.0, 0.3333, 0.4704], ["Ga", 0.1667, 0.6667, 0.429], ["Ga", 0.3333, 1.0, 0.429], ["Ga", 0.1667, 0.1667, 0.429], ["Ga", 0.3333, 0.5, 0.429], ["Ga", 0.5, 0.8333, 0.429], ["Ga", 0.5, 0.3333, 0.429], ["Ga", 0.6667, 0.6667, 0.429], ["Ga", 0.8333, 1.0, 0.429], ["Ga", 0.6667, 0.1667, 0.429], ["Ga", 0.8333, 0.5, 0.429], ["Ga", 0.0, 0.8333, 0.429], ["Ga", 1.0, 0.3333, 0.429], ["N", 0.0, 0.5, 0.4154], ["N", 0.1667, 0.8333, 0.4154], ["N", 0.0, 0.0, 0.4154], ["N", 0.1667, 0.3333, 0.4154], ["N", 0.3333, 0.6667, 0.4154], ["N", 0.3333, 0.1667, 0.4154], ["N", 0.5, 0.5, 0.4154], ["N", 0.6667, 0.8333, 0.4154], ["N", 0.5, 0.0, 0.4154], ["N", 0.6667, 0.3333, 0.4154], ["N", 0.8333, 0.6667, 0.4154], ["N", 0.8333, 0.1667, 0.4154], ["Ga", 0.0, 0.5, 0.374], ["Ga", 0.1667, 0.8333, 0.374], ["Ga", 0.0, 0.0, 0.374], ["Ga", 0.1667, 0.3333, 0.374], ["Ga", 0.3333, 0.6667, 0.374], ["Ga", 0.3333, 0.1667, 0.374], ["Ga", 0.5, 0.5, 0.374], ["Ga", 0.6667, 0.8333, 0.374], ["Ga", 0.5, 0.0, 0.374], ["Ga", 0.6667, 0.3333, 0.374], ["Ga", 0.8333, 0.6667, 0.374], ["Ga", 0.8333, 0.1667, 0.374], ["N", 0.1667, 0.6667, 0.3604], ["N", 0.3333, 1.0, 0.3604], ["N", 0.1667, 0.1667, 0.3604], ["N", 0.3333, 0.5, 0.3604], ["N", 0.5, 0.8333, 0.3604], ["N", 0.5, 0.3333, 0.3604], ["N", 0.6667, 0.6667, 0.3604], ["N", 0.8333, 1.0, 0.3604], ["N", 0.6667, 0.1667, 0.3604], ["N", 0.8333, 0.5, 0.3604], ["N", 0.0, 0.8333, 0.3604], ["N", 1.0, 0.3333, 0.3604], ["H", 0.3333, 1.0, 0.3388], ["H", 0.1667, 0.1667, 0.3388], ["H", 0.3333, 0.5, 0.3388], ["H", 0.5, 0.8333, 0.3388], ["H", 0.6667, 0.6667, 0.3388], ["H", 0.6667, 0.1667, 0.3388], ["H", 0.8333, 0.5, 0.3388], ["H", 0.0, 0.8333, 0.3388], ["H", 1.0, 0.3333, 0.3388], ["Ga", 0.008, 0.4993, 0.0004], ["Ga", 0.1682, 0.8305, 0.0014], ["Ga", 0.0041, 0.0066, 0.0001], ["Ga", 0.1728, 0.3308, 0.0002], ["Ga", 0.3439, 0.6671, 0.9982], ["Ga", 0.3328, 0.1601, 0.9977], ["Ga", 0.5076, 0.4953, 0.0008], ["Ga", 0.6773, 0.8317, 0.0017], ["Ga", 0.4992, 0.9913, 0.9984], ["Ga", 0.6683, 0.3232, 0.0015], ["Ga", 0.8364, 0.6626, 0.0009], ["Ga", 0.8331, 0.1577, 0.0019], ["N", 0.1736, 0.6652, 0.0135], ["N", 0.3363, 0.995, 0.0131], ["N", 0.1739, 0.1683, 0.0148], ["N", 0.3414, 0.4994, 0.0129], ["N", 0.5069, 0.8316, 0.0132], ["N", 0.5013, 0.3275, 0.0129], ["N", 0.67, 0.6586, 0.0144], ["N", 0.8367, 0.9986, 0.0165], ["N", 0.6649, 0.1572, 0.0142], ["N", 0.8382, 0.4954, 0.0137], ["N", 0.0008, 0.833, 0.0124], ["N", 0.0024, 0.3302, 0.012], ["Ga", 0.1682, 0.6667, 0.055], ["Ga", 0.3345, 0.0003, 0.0546], ["Ga", 0.1678, 0.1669, 0.0551], ["Ga", 0.3346, 0.5005, 0.0547], ["Ga", 0.5007, 0.8336, 0.0546], ["Ga", 0.4991, 0.332, 0.0547], ["Ga", 0.6668, 0.6656, 0.0556], ["Ga", 0.8339, 0.9999, 0.0563], ["Ga", 0.6658, 0.1646, 0.0553], ["Ga", 0.834, 0.4993, 0.0552], ["Ga", 0.0, 0.8341, 0.0548], ["Ga", 0.0004, 0.3328, 0.0548], ["N", 0.0, 0.5, 0.0685], ["N", 0.1667, 0.8333, 0.0685], ["N", 0.0, 0.0, 0.0685], ["N", 0.1667, 0.3333, 0.0685], ["N", 0.3333, 0.6667, 0.0685], ["N", 0.3333, 0.1667, 0.0685], ["N", 0.5, 0.5, 0.0685], ["N", 0.6667, 0.8333, 0.0685], ["N", 0.5, 0.0, 0.0685], ["N", 0.6667, 0.3333, 0.0685], ["N", 0.8333, 0.6667, 0.0685], ["N", 0.8333, 0.1667, 0.0685], ["Ga", 0.0, 0.5, 0.1099], ["Ga", 0.1667, 0.8333, 0.1099], ["Ga", 0.0, 0.0, 0.1099], ["Ga", 0.1667, 0.3333, 0.1099], ["Ga", 0.3333, 0.6667, 0.1099], ["Ga", 0.3333, 0.1667, 0.1099], ["Ga", 0.5, 0.5, 0.1099], ["Ga", 0.6667, 0.8333, 0.1099], ["Ga", 0.5, 0.0, 0.1099], ["Ga", 0.6667, 0.3333, 0.1099], ["Ga", 0.8333, 0.6667, 0.1099], ["Ga", 0.8333, 0.1667, 0.1099], ["N", 0.1667, 0.6667, 0.1235], ["N", 0.3333, 1.0, 0.1235], ["N", 0.1667, 0.1667, 0.1235], ["N", 0.3333, 0.5, 0.1235], ["N", 0.5, 0.8333, 0.1235], ["N", 0.5, 0.3333, 0.1235], ["N", 0.6667, 0.6667, 0.1235], ["N", 0.8333, 1.0, 0.1235], ["N", 0.6667, 0.1667, 0.1235], ["N", 0.8333, 0.5, 0.1235], ["N", 0.0, 0.8333, 0.1235], ["N", 1.0, 0.3333, 0.1235], ["Ga", 0.1667, 0.6667, 0.1649], ["Ga", 0.3333, 1.0, 0.1649], ["Ga", 0.1667, 0.1667, 0.1649], ["Ga", 0.3333, 0.5, 0.1649], ["Ga", 0.5, 0.8333, 0.1649], ["Ga", 0.5, 0.3333, 0.1649], ["Ga", 0.6667, 0.6667, 0.1649], ["Ga", 0.8333, 1.0, 0.1649], ["Ga", 0.6667, 0.1667, 0.1649], ["Ga", 0.8333, 0.5, 0.1649], ["Ga", 0.0, 0.8333, 0.1649], ["Ga", 1.0, 0.3333, 0.1649], ["N", 0.0, 0.5, 0.1785], ["N", 0.1667, 0.8333, 0.1785], ["N", 0.0, 0.0, 0.1785], ["N", 0.1667, 0.3333, 0.1785], ["N", 0.3333, 0.6667, 0.1785], ["N", 0.3333, 0.1667, 0.1785], ["N", 0.5, 0.5, 0.1785], ["N", 0.6667, 0.8333, 0.1785], ["N", 0.5, 0.0, 0.1785], ["N", 0.6667, 0.3333, 0.1785], ["N", 0.8333, 0.6667, 0.1785], ["N", 0.8333, 0.1667, 0.1785], ["Ga", 0.0, 0.5, 0.2199], ["Ga", 0.1667, 0.8333, 0.2199], ["Ga", 0.0, 0.0, 0.2199], ["Ga", 0.1667, 0.3333, 0.2199], ["Ga", 0.3333, 0.6667, 0.2199], ["Ga", 0.3333, 0.1667, 0.2199], ["Ga", 0.5, 0.5, 0.2199], ["Ga", 0.6667, 0.8333, 0.2199], ["Ga", 0.5, 0.0, 0.2199], ["Ga", 0.6667, 0.3333, 0.2199], ["Ga", 0.8333, 0.6667, 0.2199], ["Ga", 0.8333, 0.1667, 0.2199], ["N", 0.1667, 0.6667, 0.2334], ["N", 0.3333, 1.0, 0.2334], ["N", 0.1667, 0.1667, 0.2334], ["N", 0.3333, 0.5, 0.2334], ["N", 0.5, 0.8333, 0.2334], ["N", 0.5, 0.3333, 0.2334], ["N", 0.6667, 0.6667, 0.2334], ["N", 0.8333, 1.0, 0.2334], ["N", 0.6667, 0.1667, 0.2334], ["N", 0.8333, 0.5, 0.2334], ["N", 0.0, 0.8333, 0.2334], ["N", 1.0, 0.3333, 0.2334], ["H", 0.3333, 1.0, 0.255], ["H", 0.1667, 0.1667, 0.255], ["H", 0.3333, 0.5, 0.255], ["H", 0.5, 0.8333, 0.255], ["H", 0.6667, 0.6667, 0.255], ["H", 0.6667, 0.1667, 0.255], ["H", 0.8333, 0.5, 0.255], ["H", 0.0, 0.8333, 0.255], ["H", 1.0, 0.3333, 0.255], ["O", 0.6206, 0.5433, 0.7784], ["N", 0.7047, 0.9034, 0.8625], ["Si", 0.0227, 0.6579, 0.9466], ["Si", 0.4186, 0.0287, 0.7001], ["O", 0.1003, 0.9101, 0.8206], ["Al", 0.15, 0.8181, 0.6698], ["O", 0.7229, 0.7209, 0.9072], ["Si", 0.9721, 0.9769, 0.6897], ["N", 0.8071, 0.4451, 0.6879], ["O", 0.3263, 0.3531, 0.6805], ["Al", 0.0728, 0.3939, 0.8772], ["O", 0.5059, 0.9803, 0.7196], ["Al", 0.7602, 0.1626, 0.7579], ["O", 0.5546, 0.8486, 0.6707], ["O", 0.6113, 0.5074, 0.8608], ["N", 0.334, 0.8914, 0.677], ["N", 0.9927, 0.9998, 0.8559], ["Al", 0.203, 0.6434, 0.7169], ["N", 0.7069, 0.4596, 0.9106], ["O", 0.1589, 0.456, 0.9088], ["N", 0.1553, 0.4647, 0.8427], ["N", 0.4871, 0.9883, 0.9542], ["O", 0.5915, 0.5236, 0.9569], ["N", 0.8182, 0.8514, 0.6776], ["Si", 0.8391, 0.9936, 0.9502], ["Si", 0.4935, 0.0511, 0.7889], ["Al", 0.6459, 0.8004, 0.6946], ["Al", 0.8544, 0.0766, 0.85], ["Al", 0.1818, 0.3674, 0.8157], ["Al", 0.2507, 0.0466, 0.753], ["O", 0.4527, 0.4854, 0.6324], ["Si", 0.4394, 0.8125, 0.937], ["Si", 0.6909, 0.6974, 0.7923], ["Si", 0.4323, 0.8606, 0.6536], ["N", 0.3304, 0.0058, 0.7838], ["Si", 0.5651, 0.3853, 0.8845], ["N", 0.6538, 0.8575, 0.7316], ["Al", 0.9122, 0.4912, 0.7647], ["Al", 0.17, 0.1835, 0.9478], ["Si", 0.5141, 0.8794, 0.7424], ["N", 0.9723, 0.3444, 0.6756], ["N", 0.7344, 0.8325, 0.9648], ["N", 0.3497, 0.7292, 0.7451], ["N", 0.8196, 0.3167, 0.7805], ["N", 0.0164, 0.4938, 0.7316], ["Si", 0.7562, 0.272, 0.8138], ["Si", 0.3017, 0.8683, 0.8856], ["O", 0.297, 0.1228, 0.8534], ["O", 0.1543, 0.1583, 0.9098], ["N", 0.9585, 0.9879, 0.7251], ["Al", 0.9966, 0.0822, 0.8925], ["Si", 0.298, 0.3705, 0.7567], ["N", 0.2738, 0.9853, 0.904], ["Al", 0.6219, 0.4918, 0.7424], ["Si", 0.8763, 0.4186, 0.6561], ["Al", 0.1439, 0.0204, 0.6428], ["N", 0.7355, 0.3218, 0.6341], ["O", 0.7912, 0.417, 0.8292], ["O", 0.9668, 0.9589, 0.6293], ["O", 0.2006, 0.3556, 0.9605], ["Al", 0.2047, 0.5045, 0.943], ["O", 0.9366, 0.4463, 0.8809], ["Al", 0.5955, 0.1647, 0.6492], ["Al", 0.5075, 0.6635, 0.6494], ["N", 0.2622, 0.4534, 0.7823], ["Al", 0.2985, 0.984, 0.9422], ["O", 0.4146, 0.3278, 0.8982], ["N", 0.7823, 0.2306, 0.7218], ["N", 0.5935, 0.2583, 0.8729], ["O", 0.098, 0.9493, 0.6779], ["Si", 0.8225, 0.8164, 0.643], ["Al", 0.1761, 0.5259, 0.6545], ["Si", 0.6932, 0.456, 0.9466], ["O", 0.769, 0.1051, 0.9627], ["O", 0.5816, 0.7401, 0.8055], ["N", 0.6677, 0.3036, 0.9613], ["O", 0.8843, 0.0896, 0.7613], ["N", 0.9018, 0.6666, 0.8636], ["N", 0.294, 0.1291, 0.9594], ["Si", 0.9522, 0.3346, 0.7126], ["N", 0.3605, 0.6662, 0.9585], ["Al", 0.3052, 0.6392, 0.7789], ["Al", 0.1725, 0.8255, 0.7921], ["N", 0.5602, 0.797, 0.919], ["Si", 0.6559, 0.149, 0.9469], ["Si", 0.1486, 0.0688, 0.8357], ["N", 0.25, 0.7136, 0.8069], ["Al", 0.4796, 0.1208, 0.8493], ["O", 0.1576, 0.8708, 0.6329], ["N", 0.999, 0.0737, 0.9642], ["O", 0.9676, 0.2086, 0.8754], ["Si", 0.3161, 0.3384, 0.6464], ["Si", 0.0045, 0.2364, 0.6543], ["Al", 0.6212, 0.6945, 0.9406], ["O", 0.8825, 0.1569, 0.6317], ["O", 0.7845, 0.6976, 0.8208], ["N", 0.1681, 0.3555, 0.6376], ["N", 0.4246, 0.463, 0.7336], ["N", 0.0802, 0.6866, 0.6964], ["N", 0.2962, 0.1857, 0.634], ["O", 0.0303, 0.1306, 0.6743], ["N", 0.1796, 0.7143, 0.8666], ["O", 0.1041, 0.8805, 0.7598], ["Al", 0.296, 0.1505, 0.8929], ["Si", 0.3908, 0.4972, 0.6995], ["O", 0.8231, 0.1824, 0.8284], ["Si", 0.8098, 0.92, 0.7472], ["N", 0.9958, 0.6739, 0.9129], ["O", 0.1614, 0.2021, 0.8192], ["O", 0.4008, 0.6921, 0.8515], ["N", 0.5906, 0.0015, 0.7704], ["Al", 0.7547, 0.323, 0.8925], ["N", 0.8439, 0.9915, 0.9144], ["Si", 0.9261, 0.5687, 0.7107], ["O", 0.2599, 0.5451, 0.6935], ["O", 0.0547, 0.5346, 0.959], ["O", 0.3161, 0.0569, 0.7195], ["N", 0.5512, 0.1774, 0.6847], ["O", 0.7198, 0.1885, 0.9158], ["O", 0.6031, 0.3331, 0.7319], ["N", 0.575, 0.1586, 0.8157], ["O", 0.3218, 0.7935, 0.9143], ["O", 0.4224, 0.9523, 0.8621], ["Al", 0.8242, 0.647, 0.8994], ["O", 0.0574, 0.2811, 0.7253], ["O", 0.9904, 0.6543, 0.7846], ["O", 0.6694, 0.7874, 0.6296], ["Si", 0.6785, 0.2933, 0.7067], ["O", 0.1466, 0.81, 0.9604], ["N", 0.1983, 0.1922, 0.756], ["N", 0.5104, 0.9995, 0.6315], ["Al", 0.9395, 0.8194, 0.8412], ["Al", 0.5636, 0.7894, 0.8395], ["Si", 0.2447, 0.6471, 0.8402], ["Si", 0.0179, 0.6255, 0.88], ["Si", 0.7004, 0.864, 0.8975], ["O", 0.8355, 0.685, 0.6326], ["N", 0.0245, 0.5333, 0.6376], ["O", 0.8548, 0.602, 0.9602], ["N", 0.82, 0.8156, 0.7716], ["Al", 0.9337, 0.7457, 0.7605], ["N", 0.5382, 0.6178, 0.6852], ["Al", 0.7555, 0.5423, 0.8397], ["N", 0.8319, 0.5907, 0.7378], ["N", 0.3495, 0.6852, 0.6381], ["Si", 0.0389, 0.146, 0.7421]]}, "structure_after_r2scan": {"lattice_angstrom": [[9.567, 5.524, 0.0], [-9.567, 5.524, 0.0], [0.0, 0.0, 47.245]], "sites_fractional": [["Ga", 0.004, 0.5106, 0.5975], ["Ga", 0.1662, 0.8386, 0.5944], ["Ga", 0.9928, 0.9983, 0.5896], ["Ga", 0.1616, 0.3384, 0.5949], ["Ga", 0.3335, 0.672, 0.5963], ["Ga", 0.3328, 0.1722, 0.5949], ["Ga", 0.4966, 0.4979, 0.5926], ["Ga", 0.6631, 0.8305, 0.5905], ["Ga", 0.5018, 0.0024, 0.5929], ["Ga", 0.6831, 0.338, 0.5963], ["Ga", 0.8337, 0.6673, 0.5935], ["Ga", 0.8357, 0.1706, 0.5948], ["N", 0.1701, 0.6739, 0.5815], ["N", 0.3325, 0.0055, 0.5806], ["N", 0.1619, 0.1703, 0.5802], ["N", 0.3305, 0.5029, 0.5807], ["N", 0.4977, 0.8318, 0.5797], ["N", 0.5067, 0.3345, 0.5821], ["N", 0.664, 0.6623, 0.5792], ["N", 0.8275, 1.0, 0.5792], ["N", 0.6704, 0.1686, 0.5799], ["N", 0.8387, 0.5056, 0.5807], ["N", 0.9993, 0.8335, 0.579], ["N", 0.9992, 0.3408, 0.581], ["Ga", 0.1669, 0.6671, 0.5399], ["Ga", 0.3328, 0.0007, 0.5394], ["Ga", 0.1669, 0.1683, 0.5389], ["Ga", 0.3323, 0.5008, 0.5393], ["Ga", 0.4985, 0.8325, 0.5387], ["Ga", 0.5018, 0.333, 0.5399], ["Ga", 0.6666, 0.6653, 0.5383], ["Ga", 0.8322, 0.0009, 0.5382], ["Ga", 0.6676, 0.1673, 0.5392], ["Ga", 0.8344, 0.5002, 0.5396], ["Ga", 0.0003, 0.8323, 0.5383], ["Ga", 1.0, 0.3349, 0.5398], ["N", 0.0, 0.5, 0.5254], ["N", 0.1667, 0.8333, 0.5254], ["N", 0.0, 0.0, 0.5254], ["N", 0.1667, 0.3333, 0.5254], ["N", 0.3333, 0.6667, 0.5254], ["N", 0.3333, 0.1667, 0.5254], ["N", 0.5, 0.5, 0.5254], ["N", 0.6667, 0.8333, 0.5254], ["N", 0.5, 0.0, 0.5254], ["N", 0.6667, 0.3333, 0.5254], ["N", 0.8333, 0.6667, 0.5254], ["N", 0.8333, 0.1667, 0.5254], ["Ga", 0.0, 0.5, 0.4839], ["Ga", 0.1667, 0.8333, 0.4839], ["Ga", 0.0, 0.0, 0.4839], ["Ga", 0.1667, 0.3333, 0.4839], ["Ga", 0.3333, 0.6667, 0.4839], ["Ga", 0.3333, 0.1667, 0.4839], ["Ga", 0.5, 0.5, 0.4839], ["Ga", 0.6667, 0.8333, 0.4839], ["Ga", 0.5, 0.0, 0.4839], ["Ga", 0.6667, 0.3333, 0.4839], ["Ga", 0.8333, 0.6667, 0.4839], ["Ga", 0.8333, 0.1667, 0.4839], ["N", 0.1667, 0.6667, 0.4704], ["N", 0.3333, 1.0, 0.4704], ["N", 0.1667, 0.1667, 0.4704], ["N", 0.3333, 0.5, 0.4704], ["N", 0.5, 0.8333, 0.4704], ["N", 0.5, 0.3333, 0.4704], ["N", 0.6667, 0.6667, 0.4704], ["N", 0.8333, 1.0, 0.4704], ["N", 0.6667, 0.1667, 0.4704], ["N", 0.8333, 0.5, 0.4704], ["N", 0.0, 0.8333, 0.4704], ["N", 1.0, 0.3333, 0.4704], ["Ga", 0.1667, 0.6667, 0.429], ["Ga", 0.3333, 1.0, 0.429], ["Ga", 0.1667, 0.1667, 0.429], ["Ga", 0.3333, 0.5, 0.429], ["Ga", 0.5, 0.8333, 0.429], ["Ga", 0.5, 0.3333, 0.429], ["Ga", 0.6667, 0.6667, 0.429], ["Ga", 0.8333, 1.0, 0.429], ["Ga", 0.6667, 0.1667, 0.429], ["Ga", 0.8333, 0.5, 0.429], ["Ga", 0.0, 0.8333, 0.429], ["Ga", 1.0, 0.3333, 0.429], ["N", 0.0, 0.5, 0.4154], ["N", 0.1667, 0.8333, 0.4154], ["N", 0.0, 0.0, 0.4154], ["N", 0.1667, 0.3333, 0.4154], ["N", 0.3333, 0.6667, 0.4154], ["N", 0.3333, 0.1667, 0.4154], ["N", 0.5, 0.5, 0.4154], ["N", 0.6667, 0.8333, 0.4154], ["N", 0.5, 0.0, 0.4154], ["N", 0.6667, 0.3333, 0.4154], ["N", 0.8333, 0.6667, 0.4154], ["N", 0.8333, 0.1667, 0.4154], ["Ga", 0.0, 0.5, 0.374], ["Ga", 0.1667, 0.8333, 0.374], ["Ga", 0.0, 0.0, 0.374], ["Ga", 0.1667, 0.3333, 0.374], ["Ga", 0.3333, 0.6667, 0.374], ["Ga", 0.3333, 0.1667, 0.374], ["Ga", 0.5, 0.5, 0.374], ["Ga", 0.6667, 0.8333, 0.374], ["Ga", 0.5, 0.0, 0.374], ["Ga", 0.6667, 0.3333, 0.374], ["Ga", 0.8333, 0.6667, 0.374], ["Ga", 0.8333, 0.1667, 0.374], ["N", 0.1667, 0.6667, 0.3604], ["N", 0.3333, 1.0, 0.3604], ["N", 0.1667, 0.1667, 0.3604], ["N", 0.3333, 0.5, 0.3604], ["N", 0.5, 0.8333, 0.3604], ["N", 0.5, 0.3333, 0.3604], ["N", 0.6667, 0.6667, 0.3604], ["N", 0.8333, 1.0, 0.3604], ["N", 0.6667, 0.1667, 0.3604], ["N", 0.8333, 0.5, 0.3604], ["N", 0.0, 0.8333, 0.3604], ["N", 1.0, 0.3333, 0.3604], ["H", 0.3333, 1.0, 0.3388], ["H", 0.1667, 0.1667, 0.3388], ["H", 0.3333, 0.5, 0.3388], ["H", 0.5, 0.8333, 0.3388], ["H", 0.6667, 0.6667, 0.3388], ["H", 0.6667, 0.1667, 0.3388], ["H", 0.8333, 0.5, 0.3388], ["H", 0.0, 0.8333, 0.3388], ["H", 1.0, 0.3333, 0.3388], ["Ga", 0.0056, 0.5, 0.0002], ["Ga", 0.1659, 0.8305, 0.0013], ["Ga", 0.002, 0.0071, 0.9997], ["Ga", 0.171, 0.3315, 1.0], ["Ga", 0.3419, 0.6678, 0.998], ["Ga", 0.3305, 0.1606, 0.9973], ["Ga", 0.5061, 0.4965, 0.0003], ["Ga", 0.6756, 0.8324, 0.0014], ["Ga", 0.4973, 0.9921, 0.9981], ["Ga", 0.6662, 0.3241, 0.0013], ["Ga", 0.8341, 0.6632, 0.0008], ["Ga", 0.8311, 0.1581, 0.0016], ["N", 0.1714, 0.6654, 0.0135], ["N", 0.3342, 0.9953, 0.013], ["N", 0.1718, 0.169, 0.0147], ["N", 0.3398, 0.5002, 0.0128], ["N", 0.505, 0.8325, 0.0131], ["N", 0.4997, 0.3285, 0.0128], ["N", 0.6684, 0.6596, 0.0144], ["N", 0.8352, 0.9995, 0.0163], ["N", 0.6633, 0.158, 0.0141], ["N", 0.8364, 0.496, 0.0137], ["N", 0.9989, 0.8332, 0.0125], ["N", 0.0005, 0.3309, 0.012], ["Ga", 0.168, 0.6668, 0.0549], ["Ga", 0.3343, 0.0003, 0.0545], ["Ga", 0.1677, 0.1671, 0.055], ["Ga", 0.3345, 0.5005, 0.0545], ["Ga", 0.5005, 0.8338, 0.0544], ["Ga", 0.4988, 0.3323, 0.0545], ["Ga", 0.6666, 0.6657, 0.0555], ["Ga", 0.8338, 1.0, 0.0561], ["Ga", 0.6655, 0.1646, 0.0552], ["Ga", 0.8339, 0.4994, 0.0551], ["Ga", 0.9997, 0.8341, 0.0547], ["Ga", 0.0002, 0.3328, 0.0546], ["N", 0.0, 0.5, 0.0685], ["N", 0.1667, 0.8333, 0.0685], ["N", 0.0, 0.0, 0.0685], ["N", 0.1667, 0.3333, 0.0685], ["N", 0.3333, 0.6667, 0.0685], ["N", 0.3333, 0.1667, 0.0685], ["N", 0.5, 0.5, 0.0685], ["N", 0.6667, 0.8333, 0.0685], ["N", 0.5, 0.0, 0.0685], ["N", 0.6667, 0.3333, 0.0685], ["N", 0.8333, 0.6667, 0.0685], ["N", 0.8333, 0.1667, 0.0685], ["Ga", 0.0, 0.5, 0.1099], ["Ga", 0.1667, 0.8333, 0.1099], ["Ga", 0.0, 0.0, 0.1099], ["Ga", 0.1667, 0.3333, 0.1099], ["Ga", 0.3333, 0.6667, 0.1099], ["Ga", 0.3333, 0.1667, 0.1099], ["Ga", 0.5, 0.5, 0.1099], ["Ga", 0.6667, 0.8333, 0.1099], ["Ga", 0.5, 0.0, 0.1099], ["Ga", 0.6667, 0.3333, 0.1099], ["Ga", 0.8333, 0.6667, 0.1099], ["Ga", 0.8333, 0.1667, 0.1099], ["N", 0.1667, 0.6667, 0.1235], ["N", 0.3333, 1.0, 0.1235], ["N", 0.1667, 0.1667, 0.1235], ["N", 0.3333, 0.5, 0.1235], ["N", 0.5, 0.8333, 0.1235], ["N", 0.5, 0.3333, 0.1235], ["N", 0.6667, 0.6667, 0.1235], ["N", 0.8333, 1.0, 0.1235], ["N", 0.6667, 0.1667, 0.1235], ["N", 0.8333, 0.5, 0.1235], ["N", 0.0, 0.8333, 0.1235], ["N", 1.0, 0.3333, 0.1235], ["Ga", 0.1667, 0.6667, 0.1649], ["Ga", 0.3333, 1.0, 0.1649], ["Ga", 0.1667, 0.1667, 0.1649], ["Ga", 0.3333, 0.5, 0.1649], ["Ga", 0.5, 0.8333, 0.1649], ["Ga", 0.5, 0.3333, 0.1649], ["Ga", 0.6667, 0.6667, 0.1649], ["Ga", 0.8333, 1.0, 0.1649], ["Ga", 0.6667, 0.1667, 0.1649], ["Ga", 0.8333, 0.5, 0.1649], ["Ga", 0.0, 0.8333, 0.1649], ["Ga", 1.0, 0.3333, 0.1649], ["N", 0.0, 0.5, 0.1785], ["N", 0.1667, 0.8333, 0.1785], ["N", 0.0, 0.0, 0.1785], ["N", 0.1667, 0.3333, 0.1785], ["N", 0.3333, 0.6667, 0.1785], ["N", 0.3333, 0.1667, 0.1785], ["N", 0.5, 0.5, 0.1785], ["N", 0.6667, 0.8333, 0.1785], ["N", 0.5, 0.0, 0.1785], ["N", 0.6667, 0.3333, 0.1785], ["N", 0.8333, 0.6667, 0.1785], ["N", 0.8333, 0.1667, 0.1785], ["Ga", 0.0, 0.5, 0.2199], ["Ga", 0.1667, 0.8333, 0.2199], ["Ga", 0.0, 0.0, 0.2199], ["Ga", 0.1667, 0.3333, 0.2199], ["Ga", 0.3333, 0.6667, 0.2199], ["Ga", 0.3333, 0.1667, 0.2199], ["Ga", 0.5, 0.5, 0.2199], ["Ga", 0.6667, 0.8333, 0.2199], ["Ga", 0.5, 0.0, 0.2199], ["Ga", 0.6667, 0.3333, 0.2199], ["Ga", 0.8333, 0.6667, 0.2199], ["Ga", 0.8333, 0.1667, 0.2199], ["N", 0.1667, 0.6667, 0.2334], ["N", 0.3333, 1.0, 0.2334], ["N", 0.1667, 0.1667, 0.2334], ["N", 0.3333, 0.5, 0.2334], ["N", 0.5, 0.8333, 0.2334], ["N", 0.5, 0.3333, 0.2334], ["N", 0.6667, 0.6667, 0.2334], ["N", 0.8333, 1.0, 0.2334], ["N", 0.6667, 0.1667, 0.2334], ["N", 0.8333, 0.5, 0.2334], ["N", 0.0, 0.8333, 0.2334], ["N", 1.0, 0.3333, 0.2334], ["H", 0.3333, 1.0, 0.255], ["H", 0.1667, 0.1667, 0.255], ["H", 0.3333, 0.5, 0.255], ["H", 0.5, 0.8333, 0.255], ["H", 0.6667, 0.6667, 0.255], ["H", 0.6667, 0.1667, 0.255], ["H", 0.8333, 0.5, 0.255], ["H", 0.0, 0.8333, 0.255], ["H", 1.0, 0.3333, 0.255], ["O", 0.6203, 0.5462, 0.7787], ["N", 0.7001, 0.9056, 0.8622], ["Si", 0.0181, 0.6587, 0.9467], ["Si", 0.4188, 0.0314, 0.7004], ["O", 0.0952, 0.9135, 0.8207], ["Al", 0.1509, 0.8214, 0.6704], ["O", 0.7169, 0.7222, 0.9072], ["Si", 0.971, 0.979, 0.69], ["N", 0.8072, 0.4467, 0.6881], ["O", 0.3261, 0.3554, 0.6807], ["Al", 0.0669, 0.3968, 0.877], ["O", 0.5067, 0.9829, 0.7196], ["Al", 0.758, 0.1653, 0.7581], ["O", 0.5543, 0.8497, 0.6708], ["O", 0.6039, 0.5089, 0.8609], ["N", 0.335, 0.8956, 0.6771], ["N", 0.988, 0.0028, 0.856], ["Al", 0.2021, 0.6451, 0.7175], ["N", 0.7017, 0.4621, 0.9107], ["O", 0.1538, 0.4581, 0.9086], ["N", 0.1479, 0.4674, 0.8425], ["N", 0.4839, 0.9903, 0.9542], ["O", 0.5872, 0.5253, 0.9573], ["N", 0.8172, 0.8533, 0.6778], ["Si", 0.8357, 0.9946, 0.9497], ["Si", 0.4903, 0.0528, 0.7893], ["Al", 0.6447, 0.8017, 0.695], ["Al", 0.8495, 0.0792, 0.8498], ["Al", 0.1768, 0.3707, 0.8158], ["Al", 0.2484, 0.0471, 0.7532], ["O", 0.4519, 0.4866, 0.6325], ["Si", 0.4349, 0.8143, 0.9368], ["Si", 0.6889, 0.7005, 0.7925], ["Si", 0.4329, 0.8632, 0.654], ["N", 0.3276, 0.0067, 0.784], ["Si", 0.5592, 0.3879, 0.8847], ["N", 0.6524, 0.8604, 0.7319], ["Al", 0.9092, 0.4938, 0.7652], ["Al", 0.1667, 0.1848, 0.9474], ["Si", 0.5125, 0.8819, 0.7428], ["N", 0.9765, 0.3495, 0.6759], ["N", 0.7301, 0.8336, 0.9644], ["N", 0.348, 0.732, 0.7452], ["N", 0.8154, 0.3193, 0.7805], ["N", 0.0151, 0.4965, 0.732], ["Si", 0.7524, 0.2754, 0.8138], ["Si", 0.2957, 0.8709, 0.8855], ["O", 0.2922, 0.127, 0.8535], ["O", 0.1495, 0.1614, 0.9097], ["N", 0.9568, 0.992, 0.7253], ["Al", 0.9921, 0.0864, 0.8923], ["Si", 0.2959, 0.3728, 0.757], ["N", 0.2673, 0.988, 0.9039], ["Al", 0.6215, 0.493, 0.7428], ["Si", 0.8765, 0.4206, 0.6564], ["Al", 0.1421, 0.0222, 0.6434], ["N", 0.7354, 0.3228, 0.6343], ["O", 0.7857, 0.4198, 0.8294], ["O", 0.9648, 0.9586, 0.6294], ["O", 0.197, 0.3566, 0.9603], ["Al", 0.2009, 0.5052, 0.9426], ["O", 0.9307, 0.4486, 0.8813], ["Al", 0.595, 0.1664, 0.6496], ["Al", 0.506, 0.665, 0.6499], ["N", 0.2587, 0.4562, 0.7823], ["Al", 0.2949, 0.9852, 0.9418], ["O", 0.4097, 0.3309, 0.8988], ["N", 0.7833, 0.2316, 0.7216], ["N", 0.5866, 0.2601, 0.8734], ["O", 0.0959, 0.95, 0.6784], ["Si", 0.8207, 0.8164, 0.6433], ["Al", 0.1731, 0.5271, 0.6556], ["Si", 0.6889, 0.458, 0.9467], ["O", 0.7671, 0.1077, 0.9625], ["O", 0.5791, 0.7439, 0.8051], ["N", 0.6652, 0.3057, 0.9611], ["O", 0.8826, 0.0926, 0.7617], ["N", 0.8967, 0.6686, 0.8639], ["N", 0.2914, 0.1309, 0.9591], ["Si", 0.9539, 0.3379, 0.7132], ["N", 0.3568, 0.6672, 0.9583], ["Al", 0.3023, 0.6426, 0.7791], ["Al", 0.1692, 0.8272, 0.792], ["N", 0.5551, 0.7994, 0.9186], ["Si", 0.6527, 0.1509, 0.9468], ["Si", 0.1432, 0.0718, 0.8357], ["N", 0.2476, 0.7178, 0.807], ["Al", 0.4743, 0.1237, 0.8493], ["O", 0.1567, 0.8732, 0.6332], ["N", 0.9959, 0.0736, 0.9639], ["O", 0.9617, 0.2114, 0.8753], ["Si", 0.3158, 0.3405, 0.6467], ["Si", 0.0062, 0.2398, 0.6546], ["Al", 0.6143, 0.6963, 0.9403], ["O", 0.8849, 0.1613, 0.6318], ["O", 0.7802, 0.7007, 0.8212], ["N", 0.1686, 0.3579, 0.6376], ["N", 0.4244, 0.4638, 0.7339], ["N", 0.0804, 0.6869, 0.6963], ["N", 0.2947, 0.1875, 0.6341], ["O", 0.0311, 0.132, 0.6741], ["N", 0.1751, 0.7167, 0.8669], ["O", 0.1017, 0.8808, 0.7595], ["Al", 0.2911, 0.154, 0.8926], ["Si", 0.3917, 0.4992, 0.7], ["O", 0.8186, 0.1842, 0.8281], ["Si", 0.8083, 0.9235, 0.7476], ["N", 0.9908, 0.6758, 0.9132], ["O", 0.1549, 0.2047, 0.8192], ["O", 0.3962, 0.6923, 0.8512], ["N", 0.5881, 0.0048, 0.7706], ["Al", 0.7489, 0.3245, 0.8925], ["N", 0.8393, 0.9933, 0.9141], ["Si", 0.9261, 0.571, 0.7109], ["O", 0.2599, 0.5469, 0.6939], ["O", 0.0502, 0.5351, 0.959], ["O", 0.3153, 0.0583, 0.7198], ["N", 0.551, 0.1799, 0.6849], ["O", 0.7156, 0.1901, 0.9157], ["O", 0.6047, 0.3354, 0.7322], ["N", 0.571, 0.1621, 0.8159], ["O", 0.3164, 0.7976, 0.9147], ["O", 0.4167, 0.9551, 0.8622], ["Al", 0.8196, 0.6497, 0.8997], ["O", 0.059, 0.2843, 0.726], ["O", 0.9863, 0.6562, 0.785], ["O", 0.6678, 0.7873, 0.6296], ["Si", 0.6792, 0.2952, 0.707], ["O", 0.1422, 0.8103, 0.9606], ["N", 0.1978, 0.1943, 0.7564], ["N", 0.5124, 0.0016, 0.6316], ["Al", 0.9351, 0.8222, 0.8414], ["Al", 0.5586, 0.79, 0.8392], ["Si", 0.24, 0.6492, 0.8401], ["Si", 0.0131, 0.6278, 0.8801], ["Si", 0.6957, 0.866, 0.8972], ["O", 0.8329, 0.685, 0.6325], ["N", 0.0236, 0.534, 0.6374], ["O", 0.8505, 0.6026, 0.9604], ["N", 0.8186, 0.819, 0.7719], ["Al", 0.9311, 0.7478, 0.7607], ["N", 0.5387, 0.619, 0.6852], ["Al", 0.7493, 0.5445, 0.84], ["N", 0.8305, 0.5939, 0.7377], ["N", 0.349, 0.6873, 0.6382], ["Si", 0.0382, 0.1486, 0.7429]]}, "definitions": "The barrier for holes is the channel's valence edge less the insulator's, and that for electrons is the insulator's conduction edge less the channel's. By our own rule, the glass's valence edge passes over one filled level for every 20 anions, which in oxides usually puts it 0.2 to 0.7 eV under the highest, and with nitrogen can put it further. Its conduction edge passes over up to as many empty levels that are spread over fewer than ten atoms.", "run_times": ["r²SCAN and HSE06 on the channel's crystal (4 atoms): 11 s on 16 vCPUs (Intel Xeon).", "melt, quench and vibrations of the glass with PET-MAD, 6 runs (125 atoms): 3,149 to 3,242 s each on 4 vCPUs (AMD EPYC).", "r²SCAN relaxation of the glass in the DFT code, 6 runs (125 atoms): 119 to 479 s each on 16 vCPUs (AMD EPYC).", "levels of the glass in the DFT code, once with HSE06 and twice with dielectric-dependent PBE0, 6 runs (125 atoms): 176 to 347 s each on 16 vCPUs (AMD EPYC, Intel Xeon).", "melt and quench of the insulator on the channel with PET-MAD, 10 runs (314 atoms): 801 to 1,731 s each on 16 vCPUs (AMD EPYC, Intel Xeon).", "r²SCAN relaxation of the stack in the DFT code, 10 runs (404 atoms): 348 to 858 s each on 16 vCPUs (AMD EPYC)."]}